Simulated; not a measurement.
{"formula": "ZnAs2", "space_group": "P4_32_12", "property": "point defect", "of": {"defect": "Ge on As's site", "site": ["As", "8b", 0.1728, 0.6886, 0.4455]}, "method": {"name": "DD-RSH-CAM supercell at one k-point, with the atoms held where r²SCAN left them after a search in PBEsol, and corrected for its size", "program": "VASP 6.6.1, with our DFT code for the band gap and the permittivities, and pydefect 0.10.1 for the correction", "known_error": "Four deep acceptors' levels were 0.4 to 1.2 eV deeper than measured."}, "notes": ["Charges from +1 to −1 were calculated, in a supercell of 96 atoms whose images lie 10.8 Å apart. There, at one mean-value k-point, away from Γ, VASP relaxed nine defect structures with PBEsol, and then, with r²SCAN, the best at each charge that the defect held. A relaxation stops, often at its first step in the second functional, once it is predicted to gain under 4 meV more in the first or 8 meV in the second, and that gain is counted. One that runs out of steps may have up to 50 meV left. The size correction (after Kumagai and Oba) uses a static permittivity of 11.2 to 12.0 by axis. Of two sites it is on the one that is lowest at a charge of −1, by 0.07 eV in PBEsol. Its other charges were started only there, and on another site its levels may differ.", "Only the nearest neighbours are listed, so longer bonds may be left out.", "The remaining notes are on the crystal's structure and ground state.", "The gap in r²SCAN is typically 20 to 30% too narrow, by our tests."], "caution": "Some of these results are doubtful; see the notes after them.", "values": {"host_band_gap_eV": 1.73, "stable_charges": [1, 0, -1], "transition_levels": [{"charges": "+1/0", "above_valence_band_eV": 0.19, "below_conduction_band_eV": 1.54}, {"charges": "0/-1", "above_valence_band_eV": 0.62, "below_conduction_band_eV": 1.1}]}, "structure": {"cell": {"a": 5.378, "c": 19.338}, "sites": [["Zn", "8b", 0.14, 0.3498, 0.1983], ["As", "8b", 0.004, 0.9796, 0.8736], ["As", "8b", 0.1728, 0.6886, 0.4455]], "relaxed_in": "r²SCAN", "starting_structure": "a guess, made by putting other elements into another crystal's structure, and relaxing or resizing it with learned potentials"}, "ground_state": {"method": "r²SCAN", "program": "our DFT code", "energy_above_hull_meV_per_atom": 0, "magnetic_order": "none"}, "notes_on_the_results": {"notes": ["VASP then ran DD-RSH-CAM on three of the defect's structures and on the perfect cell, with the atoms held. Those are the states that were stable in r²SCAN or might become so, and the hybrid hasn't tested any other charge. The valence-band top is the perfect cell's highest level, moved by r²SCAN's step from its k-point to the true top, and the gap of 1.7 eV is DD-RSH-CAM's by our DFT code. DD-RSH-CAM's share of exact exchange falls from 100% at short range to 9% at long range, which is the inverse of the crystal's electronic permittivity, and is half way between at 0.4 Å.", "As the Fermi level rises through the gap, the defect's charge goes from +1 to 0, then −1. (+1/0) lies 0.19 eV above the valence-band top and 1.54 eV below the conduction-band bottom. (0/−1) lies 0.62 eV above the valence-band top and 1.10 eV below the conduction-band bottom.", "Counting from the valence-band top, the study from r²SCAN's energies, in HSE06's gap of 1.7 eV, has (+1/0) at 0.16 eV; (0/−1) at 0.49 eV. That puts (+1/0) 1.58 eV and (0/−1) 1.24 eV below HSE06's conduction-band bottom. Not all of that study's levels are settled.", "At a charge of −1, it has 2 Zn at 2.39 to 2.42 Å and 2 As at 2.42 to 2.46 Å, where As had 2 As at 2.40 to 2.45 Å and 2 Zn at 2.45 to 2.48 Å. At a charge of 0, with one unpaired electron and 33% of the atoms' spin on one Ge, it has 2 As at 2.43 Å and 2 Zn at 2.45 to 2.49 Å, where As had 2 As at 2.40 to 2.45 Å and 2 Zn at 2.45 to 2.48 Å. At a charge of +1, it has 2 As at 2.43 Å and 2 Zn at 2.46 to 2.60 Å, where As had 2 As at 2.40 to 2.45 Å and 2 Zn at 2.45 to 2.48 Å.", "At a charge of +1, DD-RSH-CAM leaves a force of 0.9 eV/Å, net of any in the perfect cell, on an atom, so that state might gain up to some tenths of an eV by relaxing.", "Another form of this crystal is 4 meV per atom lower, so this one may be unstable to a distortion that this supercell can't hold."]}, "run_times": {"this_property": ["Our DFT code, r²SCAN DFPT permittivity and Born charges with their ground state (24 atoms, 50 k-points, 144-point k-mesh for the density and further k-points of its own for the field's response): 2.8 min on 16 vCPUs (AMD EPYC).", "Our DFT code, RPA@r²SCAN dielectric matrix at one q-point with its ground state (24 atoms, 2 k-points, 2,333 empty bands, 100 eV screening cutoff): 1.9 min on 16 vCPUs (AMD EPYC).", "Our DFT code, DD-RSH-CAM single point (24 atoms, 36 k-points): 3.9 min on 32 vCPUs (AMD EPYC).", "Our DFT code, DD-RSH-CAM's screened stand-in single point with band energies (24 atoms, 36 k-points, bands at 2 k-points): 5.2 min on 32 vCPUs (AMD EPYC).", "Our DFT code, r²SCAN single point (24 atoms, 18 k-points): 18 s on 4 vCPUs (AMD EPYC).", "Our DFT code, HSE06 single point with band energies (24 atoms, 36 k-points, bands at 2 k-points): 3.9 min on 32 vCPUs (AMD EPYC).", "Our DFT code, r²SCAN single point with band energies (24 atoms, 36 k-points, bands at 4 k-points): 36 s on 4 vCPUs (AMD EPYC).", "Our DFT code, r²SCAN DFPT Γ-point phonons, permittivity and Born charges with their ground state (24 atoms, 50 k-points, 144-point k-mesh for the density and further k-points of its own for the field's response): 5.0 min on 16 vCPUs (AMD EPYC).", "pydefect, finite-size charge corrections, 11 runs: 2 to 3 s each on 4 vCPUs (AMD EPYC), summing to 29 s.", "Its runs, timed or not, include those on the perfect crystal, and the semilocal search for the defect's structures."]}}